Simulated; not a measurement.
{"title": "HCl breaking the last Si–C back bond of (*CH₂)SiF₂(CH₃), on α-cristobalite SiO₂(101) with 4.9 single silanols per nm²", "sort": "cleavage of the last back bond", "process": "chemical etching, by neutral molecules or atoms in a vacuum, with no ions, light or solvent", "equation": "(*CH₂)SiF₂(CH₃) + HCl(g) → *CH₃ + SiClF₂(CH₃)(g)", "notation": "A star marks an atom that is bound to the rest of the solid, a dot a dangling bond, and (g) one molecule or atom in the gas.", "surface": "α-cristobalite SiO₂(101) with 4.9 single silanols per nm². In place of one OH, a further Si atom with CH₃, F and F was bound to the surface through CH₂.", "molecules": ["HCl, hydrogen chloride"], "series": [{"series": "A molecule breaks one of a surface atom's bonds (the proton's relay: none; the surface: α-cristobalite SiO₂(101) with 4.9 single silanols per nm²; the site: 1; the bond: to *CH₂ (a back bond); the atom's end groups: F₂(CH₃); the atom's bonds to the solid: 1; the added atom: Si through CH₂)", "what_changes": "the etchant", "here": "HCl"}, {"series": "A molecule breaks one of a surface atom's bonds (the etchant: HCl; the proton's relay: none; the surface: α-cristobalite SiO₂(101) with 4.9 single silanols per nm²; the site: 1; the bond: to *CH₂ (a back bond); the atom's bonds to the solid: 1; the added atom: Si through CH₂)", "what_changes": "the atom's end groups", "here": "F₂(CH₃)"}], "method": {"slab": "The slab was cut from the bulk crystal, with two sheets of tetrahedra. Its lowest layers are held at the bulk's places, and their cut bonds are capped with H. Its top was annealed with the learned potential PET-MAD-S 1.6, and r²SCAN+rVV10 then chose among several forms. For this record DFT relaxed all but the 40 held atoms of the slab's 120 (Si₃₃C₂H₂₀O₆₃F₂), in a periodic cell of 12.86 by 12.86 Å at 99° (1.63 nm²) that is 25 Å high. The cell's sides and the held atoms' places were set beforehand, with our DFT code, another plane-wave PAW code.", "dft": "Plane-wave PAW DFT in VASP 6.6.1, with a cutoff of 500 eV, the Γ point alone, Gaussian smearing of 0.01 eV and a dipole correction. Each gas is one molecule in a box, at the same cutoff. The PAW datasets are VASP's C_GW_new, Cl_h, F_GW_new, H_GW, O_GW_new and Si, whose projectors are applied in real space on slabs. Structures were converged on r²SCAN+rVV10's own forces, to 0.03 eV/Å unless a doubt says otherwise, by our optimiser, in which a learned potential only chooses the next point. Each energy is then a single point from a fresh start, with its total moment held at a whole number. Where a closed shell on a slab had orbitals that polarise easily, or a narrow gap, a start with opposed moments was tried too, and a triplet if that won, if the gap was narrow or, in r²SCAN+rVV10, if one atom had filled and empty levels close together. A molecule with a small gap was tried at other total moments. Other methods began from r²SCAN+rVV10's moments, and on a slab kept an open shell's total. The lowest state is given, and that search can miss a lower one. The values in HSE06-D3(BJ), rev-vdW-DF2 and RPBE are such single points on r²SCAN+rVV10's structures, and not those methods' own minima or saddles. RPBE has no dispersion term, so can put a state that dispersion binds, as it does a large adsorbed molecule, far too high. Short launches in RPBE start each run, seed its spins, and print the charges of r²SCAN+rVV10's orbitals, which they then hold still. Their energies and forces, of which VASP can warn, aren't used. HSE06's exact exchange is on VASP's coarser grid (PRECFOCK = Fast), which by an estimate puts about 1% of such cases off by 0.02 to 0.05 eV, or over 10% of a small value.", "search": "Paths were searched with the potential PET-MAD (PET-MAD-S 1.6, learned from r²SCAN without spin), with D3(BJ) added. From 1 choice of reacting atoms it relaxed 179 poses with the bonds half made, tried to climb from 26 of them to saddles, and drove the bonds from 16 other starts, and found 30 paths, repeats included. 5 of the lowest paths were then tried in DFT. The record gives one that runs downhill from the gas if there is one, and otherwise the lowest, preferring those without side reactions. Each saddle has a negative curvature in DFT, and was followed down on both sides. A lower path, or another reaction altogether, may exist. Any barrier between the gas and the path's start wasn't searched for in DFT. Beside those counts, a second search from 33 new starts, with another learned potential, offered DFT no further path. The lowest product was also sought by a second search, from new starts.", "clusters": "A value “on a cluster” is the slab's in HSE06-D3(BJ), plus the named method's less HSE06-D3(BJ)'s on C2H9ClF2Si2, which is cut from each structure around the reacting atoms, with H on its 3 cut bonds. A gas is its own cluster. Those runs are PySCF's, all-electron and scalar-relativistic (X2C), with density fitting and no counterpoise correction. The functionals are in x2c-TZVPPall with added diffuse functions, and the VV10 and rVV10 terms are evaluated on densities that were converged without them. CCSD(T) is on restricted Hartree–Fock orbitals in x2c-TZVPPall, with a frozen core, and without the empty natural orbitals that MP2 and HSE06 hardly fill. MP2 adds those orbitals and the step to x2c-QZVPPall with diffuse functions, without extrapolating. Whatever the cluster leaves out, such as most of a molecule's binding by dispersion, stays the hybrid's. As a test of the cut, the change from r²SCAN+rVV10 to HSE06-D3(BJ) in the barrier differs by 0.02 eV between cluster and slab, or 1% of that value. In six steps of deposition, ωB97M-V's values on a cluster lay a mean 0.07 eV (6%) from its values on the whole slab in our DFT code, mostly binding more, and 0.19 eV (25%) for one adsorption.", "zero_point_terms": "They are harmonic, from the vibrations of 13 atoms at and around the reacting bonds, with all the others held. DFT's are from central differences of 0.03 Å, which soften the turning of an X–H, so that a free H₂'s or HF's reads up to about 200i cm⁻¹. "}, "known_errors": ["Where 17 saddles from the same search were set against experiments, mostly for small molecules on silicon and metals, r²SCAN+rVV10's energy from the gas was off by 0.38 eV on average (70% of their mean size), and too low in 16. Against seven measured activation energies of eliminations from silanes, halodisilanes and germanes in the gas, r²SCAN+rVV10 with zero-point terms was off by 0.18 eV on average (8%), and missed our mark on the changes between like reactions (0.28 eV off, or about 100% of their mean size). On those molecules ωB97M-V (7%) and CCSD(T) (5%) met our marks. The highest step of one atom's removal didn't predict the measured activation energies of eight whole etches of Si and SiO₂, and missed our mark. Three of those, all by halogens or their atoms, had a stage for which no path to a stable product was found, and the other five were off by 0.8 eV on average (about 80%). These checks, and any counts of repeated searches, are from calculations in our DFT code, another code. The quickest 26 of 28 steps that were searched afresh in both codes had the same sort of outcome, though in one a search found only a part of the path. Their r²SCAN+rVV10 barriers and other energies differed by a mean 0.018 eV (under 2%), and by at most 0.05 eV but for two reaction energies (0.13 and 0.28 eV), whose searches probably found different products. The other 2 weren't compared.", "In a random 44 steps with a whole barrier, a harder search from another seed moved that by a mean 0.04 eV (3%), and lowered no highest saddle by over 0.05 eV, but in two it found only a barrier 0.3 or 0.5 eV (5 or 48%) higher. Of eight with a partial or stray path, it lowered one by 1.05 eV (75% of those barriers' mean). Of 11 with no barrier, it gave a saddle in one. ", "Energies are electronic ones, extrapolated to no smearing, with no zero-point, thermal or entropy terms and no spin–orbit coupling. They hold for this slab and coverage, and the slab's size wasn't varied for this case."], "reacting_bonds": {"mechanism_searched": "The reacting Si atom gains Cl, and the C atom from which it parts gains H.", "site_and_mechanism": "directly", "bonds_to_form": ["Si112–Cl121", "C111–H122"], "bonds_to_break": ["Cl121–H122", "Si112–C111"]}, "outcome": "One saddle was found on the path.", "values": [{"quantity": "barrier", "definition": "The energy of the saddle less that of the adsorbed complex. The path itself starts 0.29 eV above the latter, and no barrier between those two was calculated.", "eV": {"r²SCAN+rVV10": 1.76, "CCSD(T) on a cluster": 2.06, "HSE06-D3(BJ)": 1.86, "rev-vdW-DF2": 1.74, "RPBE": 1.91, "ωB97M-V on a cluster": 1.92}, "agreement": "The slab's 3 methods with dispersion span 0.12 eV, or 7% of r²SCAN+rVV10's value.", "zero_point_term_to_add_eV": {"r²SCAN+rVV10": 0.02}}, {"quantity": "saddle's energy from the gas", "definition": "The energy of the saddle less that of the reactants apart. It's negative where the saddle lies below the gas's level.", "eV": {"r²SCAN+rVV10": 1.29, "CCSD(T) on a cluster": 1.61, "HSE06-D3(BJ)": 1.4, "rev-vdW-DF2": 1.3, "RPBE": 1.82, "ωB97M-V on a cluster": 1.47}, "agreement": "The slab's 3 methods with dispersion agree on the sign, and span 0.11 eV, or 9% of r²SCAN+rVV10's value. RPBE, without dispersion, has the same sign as r²SCAN+rVV10.", "zero_point_term_to_add_eV": {"r²SCAN+rVV10": 0.08}}, {"quantity": "reverse barrier", "definition": "The energy of the saddle less that of the path's end.", "eV": {"r²SCAN+rVV10": 2.36, "CCSD(T) on a cluster": 2.61, "HSE06-D3(BJ)": 2.4, "rev-vdW-DF2": 2.28, "RPBE": 2.64, "ωB97M-V on a cluster": 2.47}, "agreement": "The slab's 3 methods with dispersion span 0.12 eV, or 5% of r²SCAN+rVV10's value.", "zero_point_term_to_add_eV": {"r²SCAN+rVV10": -0.05}}, {"quantity": "adsorption energy", "definition": "The energy of the adsorbed complex less that of the reactants apart. It's negative where the gas binds, before it reacts. Only places near the reacting sites were searched.", "eV": {"r²SCAN+rVV10": -0.46, "CCSD(T) on a cluster": -0.45, "HSE06-D3(BJ)": -0.46, "rev-vdW-DF2": -0.44, "RPBE": -0.09, "ωB97M-V on a cluster": -0.45}, "agreement": "The slab's 3 methods with dispersion agree on the sign, and span 0.02 eV, or 4% of r²SCAN+rVV10's value. RPBE, without dispersion, has the same sign as r²SCAN+rVV10.", "zero_point_term_to_add_eV": {"r²SCAN+rVV10": 0.06}}, {"quantity": "reaction energy", "definition": "The energy of the products apart less that of the reactants apart. It's negative where the step releases energy. The surface after was relaxed from this path's end, and may not be in its lowest form.", "eV": {"r²SCAN+rVV10": -0.63, "CCSD(T) on a cluster": -0.54, "HSE06-D3(BJ)": -0.53, "rev-vdW-DF2": -0.6, "RPBE": -0.99, "ωB97M-V on a cluster": -0.54}, "agreement": "The slab's 3 methods with dispersion agree on the sign, and span 0.10 eV, or 16% of r²SCAN+rVV10's value. RPBE, without dispersion, has the same sign as r²SCAN+rVV10.", "zero_point_term_to_add_eV": {"r²SCAN+rVV10": 0.1}}, {"quantity": "reaction energy before anything leaves", "definition": "The energy of the path's end less that of the reactants apart.", "eV": {"r²SCAN+rVV10": -1.06, "CCSD(T) on a cluster": -1.0, "HSE06-D3(BJ)": -1.0, "rev-vdW-DF2": -0.98, "RPBE": -0.82, "ωB97M-V on a cluster": -1.0}, "agreement": "The slab's 3 methods with dispersion agree on the sign, and span 0.08 eV, or 8% of r²SCAN+rVV10's value. RPBE, without dispersion, has the same sign as r²SCAN+rVV10.", "zero_point_term_to_add_eV": {"r²SCAN+rVV10": 0.12}}, {"quantity": "desorption energy of what leaves", "definition": "The energy of the products apart less that of the path's end. It includes the surface's relaxation afterwards, and no barrier to it was searched for.", "eV": {"r²SCAN+rVV10": 0.44, "CCSD(T) on a cluster": 0.46, "HSE06-D3(BJ)": 0.47, "rev-vdW-DF2": 0.38, "RPBE": -0.17, "ωB97M-V on a cluster": 0.46}, "agreement": "The slab's 3 methods with dispersion agree on the sign, and span 0.09 eV, or 20% of r²SCAN+rVV10's value. RPBE, without dispersion, has the opposite sign to r²SCAN+rVV10.", "zero_point_term_to_add_eV": {"r²SCAN+rVV10": -0.02}}], "rate_constants": {"about": "log₁₀ of rates in s⁻¹ over one saddle at one site, by harmonic transition-state theory. Each takes its method's energies, and r²SCAN+rVV10's quantum vibrations of the atoms that the zero-point terms cover, with those under 50 cm⁻¹ raised to that. The spread is that of the methods with dispersion. It isn't the whole error, since tunnelling, other paths, anharmonic motion and the other atoms' entropy are left out. None is given where a barrier is too low for the theory, or from a molecule that the method binds by under 3kT. They haven't been checked against measurements, and aren't rates of growth or etching.", "tables": [{"of": "From the gas over the saddle. It's for a free site and an ideal gas at 1 Torr, and holds while adsorbed molecules mostly desorb again. None is given where they would mostly fill the site.", "rates": [{"celsius": 25, "log10_per_second": {"r²SCAN+rVV10": -20.6, "CCSD(T) on a cluster": -25.9, "HSE06-D3(BJ)": -22.4, "rev-vdW-DF2": -20.7, "RPBE": -29.5, "ωB97M-V on a cluster": -23.6}, "spread_in_decades": 5.3}, {"celsius": 250, "log10_per_second": {"r²SCAN+rVV10": -10.7, "CCSD(T) on a cluster": -13.7, "HSE06-D3(BJ)": -11.7, "rev-vdW-DF2": -10.8, "RPBE": -15.8, "ωB97M-V on a cluster": -12.4}, "spread_in_decades": 3.0}, {"celsius": 600, "log10_per_second": {"r²SCAN+rVV10": -5.4, "CCSD(T) on a cluster": -7.2, "HSE06-D3(BJ)": -6.0, "rev-vdW-DF2": -5.4, "RPBE": -8.4, "ωB97M-V on a cluster": -6.4}, "spread_in_decades": 1.8}]}, {"of": "From the adsorbed complex over the saddle. The molecule can desorb instead, so this doesn't rank gases by how readily they react.", "rates": [{"celsius": 25, "log10_per_second": {"r²SCAN+rVV10": -18.0, "CCSD(T) on a cluster": -23.1, "HSE06-D3(BJ)": -19.7, "rev-vdW-DF2": -17.6, "RPBE": null, "ωB97M-V on a cluster": -20.7}, "spread_in_decades": 5.5}, {"celsius": 250, "log10_per_second": {"r²SCAN+rVV10": -5.0, "CCSD(T) on a cluster": -7.9, "HSE06-D3(BJ)": -6.0, "rev-vdW-DF2": -4.8, "RPBE": null, "ωB97M-V on a cluster": -6.6}, "spread_in_decades": 3.1}, {"celsius": 600, "log10_per_second": {"r²SCAN+rVV10": 1.8, "CCSD(T) on a cluster": 0.1, "HSE06-D3(BJ)": 1.2, "rev-vdW-DF2": 1.9, "RPBE": null, "ωB97M-V on a cluster": 0.9}, "spread_in_decades": 1.8}]}, {"of": "Backwards from the path's end over the saddle. The molecule can desorb instead, so this doesn't rank gases by how readily they react.", "rates": [{"celsius": 25, "log10_per_second": {"r²SCAN+rVV10": -27.6, "CCSD(T) on a cluster": -31.8, "HSE06-D3(BJ)": -28.3, "rev-vdW-DF2": -26.3, "RPBE": null, "ωB97M-V on a cluster": -29.5}, "spread_in_decades": 5.5}, {"celsius": 250, "log10_per_second": {"r²SCAN+rVV10": -10.9, "CCSD(T) on a cluster": -13.3, "HSE06-D3(BJ)": -11.3, "rev-vdW-DF2": -10.1, "RPBE": null, "ωB97M-V on a cluster": -12.0}, "spread_in_decades": 3.2}, {"celsius": 600, "log10_per_second": {"r²SCAN+rVV10": -2.0, "CCSD(T) on a cluster": -3.5, "HSE06-D3(BJ)": -2.3, "rev-vdW-DF2": -1.6, "RPBE": null, "ωB97M-V on a cluster": -2.7}, "spread_in_decades": 1.9}]}]}, "notes": ["A separate search over sites and conformers found no product of this equation alone that lies more than 0.05 eV below this path's."], "states": {"about": "All of these are r²SCAN+rVV10's, unless a key names another method. An atom's number is its place in the cell, and a bonded neighbour is any atom within about 1.3 times the sum of the covalent radii, which at a saddle can be a mere contact. Energies count from the surface before the step, with any arriving gas far away. An imaginary wavenumber is from DFT's curvature along a direction that the optimiser's model gave, so its size is roughly a lower limit. Stiff vibrations are the harmonic ones above 1300 cm⁻¹, of the atoms around the reacting bonds alone. A slab's gap and edges are those of the whole thin slab at its k-points, surface states and underside included, so they aren't the material's own. Where a molecule has no bound empty level, its LUMO is a state of its box. The dipole is the whole cell's, and is positive where its positive end is on top. Bader's charges are from VASP's smooth valence density, in basins that critic2 found, and in tests lay up to 0.23 e from those of our DFT code (about 6% of Si's, and 10% of H's). ", "in_order": [{"state": "the surface before the step", "is": "a minimum", "lengths_Å": {"Si112–C111": 1.84}, "stiff_vibrations_per_cm": [1367, 1435, 1436, 3025, 3026, 3082, 3107, 3118], "bonded_neighbours_Å": {"C111": "H119 1.10, H120 1.10, Si81 1.84, Si112 1.84", "Si112": "F118 1.59, F117 1.61, C113 1.84, C111 1.84"}, "bader_charges_e": {"C111": -1.43, "Si112": 3.03}, "gap_eV": {"r²SCAN+rVV10": 6.54, "HSE06-D3(BJ)": 7.41}, "band_edges_from_the_vacuum_eV": {"r²SCAN+rVV10": {"highest_filled": -8.06, "lowest_empty": -1.51}, "HSE06-D3(BJ)": {"highest_filled": -8.8, "lowest_empty": -1.39}}, "dipole_e_Å": -0.04, "angles_deg": {"Si112–C111–Si81": 113}}, {"state": "the arriving gas", "is": "a molecule of HCl", "lengths_Å": {"Cl121–H122": 1.28}, "stiff_vibrations_per_cm": [2979], "bonded_neighbours_Å": {"Cl121": "H122 1.28", "H122": "Cl121 1.28"}, "bader_charges_e": {"Cl121": -0.3, "H122": 0.3}, "homo_lumo_gap_eV": {"r²SCAN+rVV10": 7.79, "HSE06-D3(BJ)": 8.3}}, {"state": "the adsorbed complex", "is": "a minimum off the path, the lowest that was found with the gas whole, which may lie at another site", "energy_eV": -0.46, "lengths_Å": {"Cl121–H122": 1.31, "H122–O97": 1.76, "Cl121–H102": 2.44}, "bonded_neighbours_Å": {"O97": "H101 0.97, Si73 1.64", "H102": "O98 0.97", "Cl121": "H122 1.31", "H122": "Cl121 1.31"}, "bader_charges_e": {"O97": -1.48, "H102": 0.67, "Cl121": -0.41, "H122": 0.4, "sum over the atoms from the gas": -0.01}, "gap_eV": {"r²SCAN+rVV10": 6.54, "HSE06-D3(BJ)": 7.43}, "dipole_e_Å": -0.21}, {"state": "the path's start", "is": "a minimum", "energy_eV": -0.17, "lengths_Å": {"Si112–Cl121": 4.34, "C111–H122": 3.49, "Cl121–H122": 1.29, "Si112–C111": 1.84}}, {"state": "the saddle", "is": "a saddle", "energy_eV": 1.29, "lengths_Å": {"Si112–Cl121": 2.71, "C111–H122": 1.16, "Cl121–H122": 2.0, "Si112–C111": 2.2}, "angles_deg": {"H122–Cl121–Si112": 42, "C111–Si112–Cl121": 78, "Cl121–H122–C111": 161, "Si112–C111–H122": 56}, "bonded_neighbours_Å": {"C111": "H120 1.09, H119 1.11, H122 1.16, Si81 1.88, Si112 2.20", "Si112": "F117 1.57, F118 1.59, H122 1.82, C113 1.83, C111 2.20, Cl121 2.71", "Cl121": "Si112 2.71", "H122": "C111 1.16, Si112 1.82"}, "bader_charges_e": {"C111": -1.11, "Si112": 2.99, "Cl121": -0.69, "H122": 0.07}, "gap_eV": {"r²SCAN+rVV10": 5.79, "HSE06-D3(BJ)": 6.66}, "dipole_e_Å": -0.26}, {"state": "the path's end", "is": "a minimum", "energy_eV": -1.06, "lengths_Å": {"Si112–Cl121": 2.04, "C111–H122": 1.09, "Cl121–H122": 3.3, "Si112–C111": 4.64}, "bonded_neighbours_Å": {"C111": "H119 1.09, H122 1.09, H120 1.09, Si81 1.83", "Si112": "F117 1.58, F118 1.58, C113 1.82, Cl121 2.04", "Cl121": "Si112 2.04", "H122": "C111 1.09"}, "bader_charges_e": {"C111": -0.76, "Si112": 3.06, "Cl121": -0.76, "H122": 0.01}, "gap_eV": {"r²SCAN+rVV10": 6.61, "HSE06-D3(BJ)": 7.5}, "dipole_e_Å": 0.12}, {"state": "the surface after the step", "is": "a minimum", "lengths_Å": {"C111–H122": 1.09}, "stiff_vibrations_per_cm": [1432, 1441, 3029, 3112, 3118], "bonded_neighbours_Å": {"C111": "H119 1.09, H122 1.09, H120 1.09, Si81 1.83", "H122": "C111 1.09"}, "bader_charges_e": {"C111": -0.77, "H122": 0.01}, "gap_eV": {"r²SCAN+rVV10": 6.63, "HSE06-D3(BJ)": 7.57}, "band_edges_from_the_vacuum_eV": {"r²SCAN+rVV10": {"highest_filled": -7.98, "lowest_empty": -1.35}, "HSE06-D3(BJ)": {"highest_filled": -8.83, "lowest_empty": -1.27}}, "dipole_e_Å": 0.15}, {"state": "the leaving gas", "is": "a molecule of SiCH₃ClF₂", "lengths_Å": {"Si112–Cl121": 2.03}, "stiff_vibrations_per_cm": [1438, 1441, 3036, 3121, 3129], "bonded_neighbours_Å": {"Si112": "F117 1.58, F118 1.58, C113 1.83, Cl121 2.03", "Cl121": "Si112 2.03"}, "bader_charges_e": {"Si112": 3.07, "Cl121": -0.76}, "homo_lumo_gap_eV": {"r²SCAN+rVV10": 8.23, "HSE06-D3(BJ)": 8.6}}]}, "structures": {"about": "Positions in Å of the reacting groups and the atoms that hold them, with the vacuum along +z. The minima and saddles are r²SCAN+rVV10's. The slab is periodic in its plane, so two bonded atoms may be printed a cell apart.", "the path's start": "Si81 5.05 12.29 12.80; C111 4.87 11.57 14.47; Si112 4.89 12.78 15.87; C113 4.35 14.50 15.54; H114 4.47 15.10 16.45; H115 4.94 14.95 14.75; H116 3.30 14.54 15.24; F117 3.96 12.18 17.05; F118 6.36 12.79 16.49; H119 3.93 10.99 14.49; H120 5.68 10.85 14.64; Cl121 1.44 10.32 16.79; H122 2.50 11.05 16.99", "the saddle": "Si81 5.12 12.31 12.74; C111 4.94 11.51 14.43; Si112 5.28 13.15 15.84; C113 4.92 14.86 15.30; H114 4.26 15.34 16.04; H115 5.86 15.41 15.21; H116 4.40 14.88 14.34; F117 5.09 12.64 17.31; F118 6.84 12.92 15.64; H119 4.22 10.69 14.25; H120 5.82 11.00 14.83; Cl121 2.58 12.92 15.90; H122 4.14 11.91 15.17", "the path's end": "Si81 5.08 12.29 12.84; C111 4.91 11.54 14.50; Si112 4.53 15.93 15.97; C113 3.88 17.61 15.70; H114 3.77 18.13 16.65; H115 4.56 18.18 15.06; H116 2.90 17.57 15.21; F117 5.87 15.96 16.82; F118 4.87 15.16 14.63; H119 4.13 10.78 14.51; H120 5.85 11.08 14.82; Cl121 3.22 14.73 16.98; H122 4.64 12.31 15.24"}, "run_times": ["relaxations with the learned potential PET-MAD and D3(BJ) (120 atoms): 167 s on 8 vCPUs (Intel Xeon).", "search for the step's paths with the learned potential PET-MAD and D3(BJ) (122 atoms): 3,568 s on 16 vCPUs (AMD EPYC).", "starts for a second search with the learned potential PET-MAD and D3(BJ) (122 atoms): 505 s on 8 vCPUs (AMD EPYC).", "searches for saddles and their ends with a learned potential, and not DFT (122 atoms): 44 s on one shared H100.", "search for the lowest product with the learned potential PET-MAD and D3(BJ) (122 atoms): 350 s on 16 vCPUs (AMD EPYC).", "first guesses at the step's saddles with the learned potential PET-MAD and D3(BJ) (122 atoms): 453 s on 16 vCPUs (AMD EPYC).", "relaxations with a learned potential, and not DFT (114 atoms): 23 s on one shared H100.", "checks of the proposed structures with the learned potential PET-MAD and D3(BJ) (122 atoms): 47 s on 8 vCPUs (AMD EPYC).", "single points of a molecule or a capped cluster in HSE06-D3(BJ), ωB97M-V, r²SCAN+rVV10, in a triple-zeta basis, in PySCF, 7 runs (2 to 16 atoms): 6 to 127 s each on 8 vCPUs (AMD EPYC, Intel Xeon).", "CCSD(T) of a molecule or a capped cluster in a triple-zeta basis, with MP2 in a quadruple-zeta one, in PySCF, 4 runs (2 to 14 atoms): 8 to 174 s each on 8 vCPUs (AMD EPYC, Intel Xeon).", "CCSD(T) of a molecule or a capped cluster in a triple-zeta basis, with MP2 in a quadruple-zeta one, in PySCF, 3 runs (16 atoms): 195 to 337 s each on 16 vCPUs (AMD EPYC)."]}